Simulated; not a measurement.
{"formula": "Cs2Li2HfSe4", "space_group": "C222", "property": "effective masses", "method": {"name": "r²SCAN+rVV10 without spin–orbit coupling or phonons, as the bare bands' conductivity masses, averaged over each edge's carriers at 300 K", "program": "The DFT code and BoltzTraP2 26.3.1", "known_error": "In our tests against HSE06 with spin–orbit coupling, r²SCAN's mean masses were 8% off for the electrons of 12 semiconductors and 13% off for the holes of nine, which were mostly too light."}, "notes": ["A carrier's mass is the harmonic mean over directions.", "The distance to the next band is the least at one k-point, among the states within 0.1 eV of the edge.", "Coordinates of k are in the reciprocal axes of the conventional cell.", "The remaining notes are on the crystal's structure and ground state.", "The gap in r²SCAN+rVV10 is typically 20 to 30% too narrow, by our tests."], "structure": {"cell": {"a": 6.3, "b": 14.085, "c": 6.292}, "sites": [["Cs", "4k", 0.25, 0.25, 0.269], ["Li", "2a", 0, 0, 0], ["Li", "2c", 0.5, 0, 0.5], ["Hf", "2b", 0, 0.5, 0], ["Se", "8l", 0.2341, 0.4021, 0.767]], "relaxed_in": "r²SCAN+rVV10", "starting_structure": "a calculated one, made by putting other elements into a structure from the Materials Project or the Crystallography Open Database and relaxing it with the learned potential PET-OMat"}, "values": {"electron_mass_mₑ": 0.96, "electron_masses_by_direction_mₑ": {"along a": 0.72, "along c": 0.92, "along b": 1.5}, "electron_density_of_states_mass_mₑ": 0.98, "effective_density_of_conduction_states_at_300_K_per_cm3": 2.5e+19, "conduction_bottom_at": "zone-boundary point k = (0, 1, 0)", "distance_to_the_next_conduction_band_eV": 0.29, "hole_mass_mₑ": 1.1, "hole_masses_by_direction_mₑ": {"along b": 0.96, "along c": 1.0, "along a": 1.5}, "hole_density_of_states_mass_mₑ": 1.1, "effective_density_of_valence_states_at_300_K_per_cm3": 2.8e+19, "valence_top_at": "zone-boundary point k = (0, 0, 0.5)", "distance_to_the_next_valence_band_eV": 0.6}, "ground_state": {"method": "r²SCAN+rVV10", "program": "dft", "energy_above_hull_meV_per_atom": 16, "magnetic_order": "none"}, "run_times": {"this_property": ["r²SCAN+rVV10 single point with band energies (9 atoms, 36 k-points, bands at 42 k-points): 16 s on 4 vCPUs (AMD EPYC).", "r²SCAN+rVV10 single point with band energies, 4 runs (9 atoms, 36 k-points): from 15 s (bands at 250 k-points) to 23 s (bands at 320 k-points) on 16 vCPUs, summing to 75 s.", "BoltzTraP2, band interpolation and Boltzmann transport (9 atoms, 5 bands, 467 irreducible k-points): 5 s on 4 vCPUs (Intel Xeon).", "Together these used 21 vCPU-minutes."]}}